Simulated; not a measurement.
{"formula": "SnNb2O6", "space_group": "C2/c", "property": "point defect", "of": {"defect": "In on Sn's site"}, "method": {"name": "HSE06 supercell at one k-point, with the atoms held where r²SCAN left them after a search in PBEsol, and corrected for its size", "program": "VASP 6.6.1, with our DFT code for the band gap and the permittivities, and pydefect 0.10.1 for the correction", "known_error": "Twenty donors' levels were 0.13 eV from measured ones on average, but the eight deeper than 0.1 eV were 0.3 off and the worst 1.2."}, "notes": ["Charges from +1 to −1 were calculated, in a supercell of 72 atoms whose images lie 10.4 Å apart. There, at one mean-value k-point, away from Γ, VASP relaxed seven defect structures with PBEsol, and then, with r²SCAN, the best at each charge that the defect held. A relaxation stops, often at its first step in the second functional, once it is predicted to gain under 4 meV more in the first or 8 meV in the second, and that gain is counted. One that runs out of steps may have up to 50 meV left. The size correction (after Kumagai and Oba) uses a static permittivity of 20 to over 200 by axis.", "VASP then ran HSE06 on four of the defect's structures and on the perfect cell, with the atoms held. Those are the states that were stable in r²SCAN or might become so, and the hybrid hasn't tested any other charge. The valence-band top is the perfect cell's highest level, moved by r²SCAN's step from its k-point to the true top, and the gap of 2.5 eV is HSE06's by our DFT code. These values leave out spin–orbit coupling, which hardly changes the ground state's gap.", "Only the nearest neighbours are listed, so longer bonds may be left out.", "In such a compound of Nb, HSE06's gap may be too wide as well as too narrow, and the levels' depths err with it.", "The remaining notes are on the crystal's structure and ground state.", "The gap in r²SCAN is typically 20 to 30% too narrow, by our tests."], "values": {"host_band_gap_eV": 2.5, "stable_charges": [1, 0, -1], "transition_levels": [{"charges": "+1/0", "above_valence_band_eV": 1.03, "below_conduction_band_eV": 1.47}, {"charges": "0/-1", "above_valence_band_eV": 1.33, "below_conduction_band_eV": 1.17}]}, "structure": {"cell": {"a": 17.168, "b": 4.892, "c": 5.586, "beta": 91.4}, "sites": [["Sn", "4e", 0, 0.2273, 0.25], ["Nb", "8f", 0.1699, 0.2407, 0.6749], ["O", "8f", 0.0729, 0.0804, 0.5931], ["O", "8f", 0.1435, 0.4605, 0.9267], ["O", "8f", 0.2192, 0.0607, 0.3508]], "relaxed_in": "r²SCAN", "starting_structure": "a measured one from the Crystallography Open Database"}, "ground_state": {"method": "r²SCAN", "program": "our DFT code", "energy_above_hull_meV_per_atom": 0, "magnetic_order": "none"}, "notes_on_the_results": {"notes": ["As the Fermi level rises through the gap, the defect's charge goes from +1 to 0, then −1. (+1/0) lies 1.03 eV above the valence-band top and 1.47 eV below the conduction-band bottom. (0/−1) lies 1.33 eV above the valence-band top and 1.17 eV below the conduction-band bottom.", "Counting from the valence-band top, the study from r²SCAN's energies, in the same gap, has (+1/0) at 0.99 eV; (0/−1) at 1.34 eV.", "At a charge of −1, it has 4 O at 2.36 to 2.51 Å, where Sn had 4 O at 2.16 to 2.37 Å. At a charge of 0, with one unpaired electron and 57% of the atoms' spin on one In, it has 4 O at 2.19 to 2.33 Å, where Sn had 4 O at 2.16 to 2.37 Å. At a charge of +1, it has 4 O at 2.07 to 2.15 Å, where Sn had 4 O at 2.16 to 2.37 Å, and lies 0.3 Å off the site."]}, "run_times": {"this_property": ["Our DFT code, r²SCAN single point (18 atoms, 36 k-points): 10 s on 4 vCPUs (Intel Xeon Platinum 8488C).", "Our DFT code, HSE06 single point with band energies (18 atoms, 36 k-points, bands at 3 k-points): 58 s on 16 vCPUs (AMD EPYC).", "Our DFT code, r²SCAN single point with band energies (18 atoms, 100 k-points, bands at 4 k-points): 18 s on 4 vCPUs (AMD EPYC 9R45).", "Our DFT code, r²SCAN DFPT Γ-point phonons, permittivity and Born charges with their ground state (18 atoms, 72 k-points, 72-point k-mesh for the density and further k-points of its own for the field's response): 53 s on 16 vCPUs (Intel Xeon).", "Our DFT code, r²SCAN DFPT Γ-point phonons with their ground state (18 atoms, 270 k-points): 3.0 min on 16 vCPUs (Intel Xeon).", "pydefect, finite-size charge corrections, 15 runs: 2 to 4 s each on 4 vCPUs, summing to 38 s.", "Its runs, timed or not, include those on the perfect crystal, and the semilocal search for the defect's structures."]}}